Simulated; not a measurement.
{"formula": "Hf4InC2P", "space_group": "P-6m2", "property": "plasma frequency and Fermi velocity", "method": {"name": "r²SCAN", "program": "The DFT code and BoltzTraP2 26.3.1", "known_error": "In our tests on 28 metals, its plasma frequencies missed the measured ones by 13% in the median and were mostly too high, most of all in the magnets Fe and FeSn, at 1.7 and 2.6 times the measured."}, "notes": ["BoltzTraP2 interpolated the bands from 126 irreducible k-points. The sums over the Fermi surface are at 300 K, without spin–orbit coupling. The plasma frequency is Drude's, unscreened. All electrons are taken to have one mean free path λ, which isn't calculated. Correlations that make electrons heavier are left out."], "structure": {"cell": {"a": 3.367, "c": 13.368}, "sites": [["Hf", "2g", 0, 0, 0.368], ["Hf", "2h", "1/3", "2/3", 0.1829], ["In", "1a", 0, 0, 0], ["C", "2i", "2/3", "1/3", 0.2723], ["P", "1d", "1/3", "2/3", 0.5]], "relaxed_in": "r²SCAN", "starting_structure": "a calculated one from the Open Quantum Materials Database"}, "values": {"plasma_frequency_eV": 4.03, "rms_fermi_velocity_1e5_m_per_s": 5.3, "resistivity_times_mean_free_path_1e-16_ohm_m2": 16.9, "lowest_plasma_frequency_eV": 1.65, "highest_plasma_frequency_eV": 4.8, "resistivity_times_mean_free_path_along_best_axis_1e-16_ohm_m2": 12.1, "resistivity_times_mean_free_path_along_worst_axis_1e-16_ohm_m2": 90.0}, "ground_state": {"method": "r²SCAN", "program": "dft", "energy_above_hull_meV_per_atom": 47, "magnetic_order": "none"}, "notes_on_the_results": {"notes": ["The plasma frequency is 4.80 eV in the ab plane and 1.65 along c, with a root mean square of 4.03. On their own k-mesh, these sums have 0.36 states per eV and atom at the Fermi level.", "The resistivity times λ is 12.1 × 10⁻¹⁶ Ω m² in the ab plane and 90.0 along c, with a harmonic mean of 16.9."]}, "run_times": {"this_property": ["r²SCAN single point with band energies, 2 runs (8 atoms, 432 k-points): 22 s (bands at 72 k-points) and 30 s (bands at 126 k-points) on 4 vCPUs (AMD EPYC).", "r²SCAN single point with band energies (8 atoms, 432 k-points, bands at 320 k-points): 12 s on 16 vCPUs (AMD EPYC).", "BoltzTraP2, band interpolation and Boltzmann transport, 2 runs (8 atoms, 5 bands): 3 s (72 irreducible k-points) and 3 s (126 irreducible k-points) on 4 vCPUs (AMD EPYC).", "Together these used 7.1 vCPU-minutes."]}}